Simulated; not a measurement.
{"formula": "BaMnO3", "space_group": "R-3m", "property": "refractive index and optical absorption", "method": {"name": "r²SCAN+U by independent particles, moved to HSE06's gap, without excitons, local fields, phonons or spin–orbit coupling", "program": "dft", "known_error": "We have no test on magnets, and in our tests on 54 other crystals with direct gaps over 1.2 eV, it missed the refractive index measured below the gap by 3% on average."}, "notes": ["In a magnet one shift for all transitions is crude, and those within an ion's own shell, which colour many such crystals, are missing.", "The onsets share the error of HSE06's gap. In our tests on 44 magnetic insulators of 3d metals, HSE06 missed the measured gap, mostly an edge of absorption, by 0.7 eV on average, and was usually too wide.", "The remaining notes are on the crystal's structure and ground state.", "A crystal with this formula and space group has been made, but this one began from another, predicted structure, and needn't have the same arrangement of atoms.", "In our tests on oxides, the gap in r²SCAN with a U missed measured ones by 0.5 eV on average, and was about as often too wide as too narrow.", "r²SCAN+U can choose the wrong magnetic order, or give one to a crystal that really has none."], "structure": {"cell": {"a": 5.689, "c": 35.466}, "sites": [["Ba", "3a", 0, 0, 0], ["Ba", "6c", 0, 0, 0.1337], ["Ba", "6c", 0, 0, 0.2654], ["Mn", "3b", 0, 0, 0.5], ["Mn", "6c", 0, 0, 0.3614], ["Mn", "6c", 0, 0, 0.4312], ["O", "9e", 0.5, 0, 0], ["O", "18h", 0.1464, 0.8536, 0.6028], ["O", "18h", 0.1489, 0.8511, 0.466]], "relaxed_in": "r²SCAN+U (U = 1.7 eV on Mn)", "starting_structure": "a calculated one from the Materials Project"}, "values": {"refractive_index_at_long_wavelengths": 2.23, "electronic_permittivity": 4.96, "refractive_index_at_589_nm": 2.33, "refractive_index_at_589_nm_by_polarisation": {"across c": 2.25, "along c": 2.46}, "birefringence_at_long_wavelengths": 0.178, "birefringence_at_589_nm": 0.212, "abbe_number": 16, "onset_of_direct_absorption_at_1_per_μm_eV": 3.72, "onset_above_band_gap_eV": 0.17, "onset_of_direct_absorption_at_10_per_μm_eV": 3.79, "direct_absorption_at_589_nm_per_μm": 0, "efficiency_of_an_ideal_solar_cell_0.5_μm_thick_by_direct_absorption_percent": 0.5}, "ground_state": {"method": "r²SCAN+U", "program": "dft", "energy_above_hull_meV_per_atom": 0, "magnetic_order": "antiferromagnetic"}, "notes_on_the_results": {"notes": ["Every transition is moved up by 1.17 eV, which makes the least direct gap 3.59 eV, as in HSE06. The band gap in HSE06 is 3.55 eV, and without phonons nothing is absorbed between the two.", "The transition across r²SCAN+U's least direct gap is forbidden or nearly so: its Kane energy 2|p|²/m is under 0.01 eV. The first transition at that point whose mean Kane energy is 1 eV or more lies 0.33 eV higher.", "The polarisations' onsets lie close together: their spread, from where one reaches 1 per μm to where all do, is 0.04 eV.", "Up to 11 eV, the mean ε₂, smoothed by 0.1 eV, has peaks of 3.8 at 4.4 eV, 7.3 at 5.3 eV, 5.8 at 6.7 eV and 3.9 at 7.7 eV."]}, "run_times": {"this_property": ["HSE06 single point with band energies (50 atoms, 16 k-points, bands at 5 k-points, spin-polarised): 1.8 min on 32 vCPUs (AMD EPYC).", "r²SCAN+U single point with independent-particle optics (50 atoms, 100 k-points, 459 bands, k·p interpolation between the k-points, spin-polarised): 2.4 min on 16 vCPUs (AMD EPYC).", "r²SCAN+U single point with independent-particle optics (50 atoms, 100 k-points, 1 k-point for the optics, 170 empty bands, spin-polarised): 1.9 min on 16 vCPUs (AMD EPYC).", "Together these used 2.1 vCPU-hours."]}}